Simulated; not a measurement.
{"step": "Ni(iPr-dad)2* → Ni(iPr-dad)* + iPr-dad*", "covered_by": "Al*, 20 in the cell, or 12.2 a nm²", "abbreviations": {"iPr-dad": "1,4-diisopropyl-1,4-diazabutadiene, C8H16N2"}, "face": "NiAl(110)", "about": "Part of a network of reactions for the thermal atomic layer deposition of NiAl on itself. The slab was cut from the crystal at rev-vdW-DF2's lattice (a = 2.881 Å), and is 6.2 Å thick, with its lowest 50% of atoms held and Al and Ni outermost. In rev-vdW-DF2 it had the lowest surface energy of 8 endings of 5 low-index faces that aren't polar, each in its smallest cell, at chemical potentials midway between those of the film's equilibria with its two neighbouring solids. In rev-vdW-DF2's tests of this slab with Cl, CO and an adatom, a finer k-mesh than the energies' moved an energy of adsorption by up to 0.02 eV (1.2%), a wider cell (where the site was the same) by 0.01 eV (1.1%), and more held layers by 0.04 eV (2.9%), where the percentages are of those energies' mean size.", "method": "Plane-wave PAW DFT in our DFT code. rev-vdW-DF2 made the structures and vibrations, from starts that learned potentials proposed, and r²SCAN+rVV10, optB88-vdW and RPBE are single points on those structures. optB88-vdW is close kin to rev-vdW-DF2, so their agreement shows little. RPBE has no dispersion, so it binds large fragments too weakly, to the slab and to each other. A star marks what is adsorbed. Energies are electronic, with no zero-point energy unless they say so. PET-MAD ran with D3 dispersion. The slab is Al56Ni56, with its lowest 56 atoms held, in a cell of 1.64 nm² by 30 Å, with a dipole correction. Its k-mesh is 2×2 shifted for structures and 3×3 for energies, which are extrapolated from a Gaussian smearing of 0.2 eV. Each energy had a search for lower electronic states. rev-vdW-DF2's also tested for a magnet, and the other methods have spin only where it found one. In a bond or a structure the slab's atoms are marked (s) and the layer's (l), and z is from the slab's highest atom under the layer alone. Atoms count as bonded within 1.22 times the sum of their covalent radii plus 0.1 Å, and hollows of different stacking aren't told apart. Wavenumbers are with the slab held still, so by the reduced mass the stretch of a bond to one of its atoms is too low, by up to about half where that atom is much the lighter. The layer is held still too, so the stretch of a heavy atom's bond to one of its light atoms can be several times too low. The layer serves as the surface. Its atoms stay near their places in the lowest arrangement found in which all touch the slab, and none of the slab's moves by over about 1.8 Å. Each energy is taken against that layer alone. Whatever the equation names is added to the whole layer. Whether such a layer would form, or last at a process's temperature, isn't tested here. Each reactant and product is at its lowest found, in a cell of its own with the whole layer. But Ni(iPr-dad)2* was sought by landing the free molecule, so a lower form may lie behind a barrier. A path may pass through such a form, and the values still count from the given one.", "the_layer_alone_in_rev-vdW-DF2": {"copies_by_their_bonds": {"Al to 1 Al and 2 Ni": 10, "Al to 2 Al and 1 Ni": 6, "Al to 2 Al and 2 Ni": 4}, "contacts_of_bonding_length_between_copies": {"Al–Al": 47}}, "search": "The learned potential PET-MAD began 64 scans, and refined the lowest. DFT tried 4 of its lowest paths, and a lower one may exist. Moves between sites are taken to be faster than the step.", "known_errors": ["Against 15 barriers of small molecules on Ru, Rh, Ir and NiAl, derived from measurements (three are those of functionals that match molecular beams, one of them RPBE), the mean absolute error was 0.41 eV (46% of the mean size) in rev-vdW-DF2, 0.50 (55%) in r²SCAN+rVV10, 0.35 (39%) in optB88-vdW and 0.16 (18%) in RPBE. On average rev-vdW-DF2 put the 7 from the gas 0.56 eV (77%) too low, the 5 splittings on the surface 0.29 eV (31%) too low and the 3 recombinations 0.28 eV (22%) too high. In rev-vdW-DF2, 29 differences between them of over 0.2 eV (0.87 on average) were 58% off, and 86% had the right sign. So rev-vdW-DF2 missed our pass mark (0.2 eV and 25%, with differences under 50% off and 85% right in sign). RPBE met it. Trends between faces are barely tested. No measured case had a halogen, a precursor or a large ligand, or was on Mo or a silicide.", "In all 26 whole reactions that were checked against tabulated enthalpies (of metal halides, carbonyls and RuO₄), all four methods put the way from the gaseous precursor to the film too far uphill, by a mean 1.6 to 1.9 eV a molecule (47% to 57% of the mean size). Their spread doesn't show this error, and how it's shared among the steps is unknown.", "That check is of clean faces. Among spectators only two values were checked, water's binding among O on Ru and CO's barrier to burning among O on Rh (with 0.44 of a layer, against the measured 0.5), and the mean absolute error was 0.18 eV (20% of the mean size) in rev-vdW-DF2, 0.33 (37%) in r²SCAN+rVV10, 0.18 (21%) in optB88-vdW and 0.27 (30%) in RPBE. These are too few for a pass.", "A lower arrangement may exist. A fragment that is no step's reactant has seldom had such a start.", "Of 161 random states and tops on covered faces, a search twice as long from another seed found one lower by over 0.1 eV for 29 (18%), by 1.12 eV at most, and only a higher one for 25. It found one for 1 of the 2 that had none.", "In 14 random cases with no spin in the narrower cells, VASP's r²SCAN+rVV10 gave the saddles' heights over their two ends within 0.008 eV of this program's on average (1.0% of their mean size), and 0.04 eV at worst."], "outcome": "In DFT a rough band between a minimum of the reactants and one of the products showed no saddle above both, so the top is the highest minimum on it.", "top_above_the_reactants_eV": {"covered": {"rev-vdW-DF2": 1.69, "r²SCAN+rVV10": 1.33, "optB88-vdW": 1.62, "RPBE": 1.87, "range": "0.54 eV, 33% of their mean size (0.36 eV without RPBE)"}}, "top_above_the_free_molecule_eV": {"covered": {"rev-vdW-DF2": 0.51, "r²SCAN+rVV10": 0.08, "optB88-vdW": 0.24, "RPBE": 2.28, "range": "2.20 eV, 283% of their mean size (0.43 eV without RPBE)", "signs": "agree"}}, "rates": {"about": "By transition-state theory, at kT/h over the highest in free energy of the top and the two sides, with no tunnelling, diffusion or count of equivalent paths. Where two fragments meet, a constant is per site, and is to be multiplied by both coverages. The adsorbate's atoms vibrate harmonically on a rigid slab, with imaginary modes and those under 50 cm⁻¹ raised to that, which understates the entropy of what is loosely bound. They leave out the layer's own vibrations and the entropy of its arrangements. The products apart have no energy here, so no rise to them is counted.", "°C": [200, 300, 400], "forward": {"rev-vdW-DF2_zero_point_change_to_the_top_eV": -0.12, "rev-vdW-DF2_prefactor_over_the_top_at_300_°C_per_s": "1.9e+13", "log10_rate_constant_per_s": {"rev-vdW-DF2": [-3.6, -0.5, 1.6], "r²SCAN+rVV10": [0.3, 2.7, 4.4], "optB88-vdW": [-2.8, 0.1, 2.2], "RPBE": [-5.5, -2.1, 0.3], "range": [5.8, 4.8, 4.1], "range_without_RPBE": [3.9, 3.2, 2.8]}}, "from_the_gas": {"about": "Of an ideal gas that is trapped at every collision, and then either leaves or takes this step, on 15 sites a nm².", "collisions_per_site_and_s_at_10_Pa": [4400.0, 4000.0, 3700.0], "log10_chance_per_collision": {"rev-vdW-DF2": [-9.9, -9.0, -8.2], "r²SCAN+rVV10": [-5.4, -5.2, -5.1], "optB88-vdW": [-7.1, -6.6, -6.3], "RPBE": [-28.8, -24.6, -21.6], "range": [23.4, 19.4, 16.5], "range_without_RPBE": [4.5, 3.8, 3.1]}}}, "in_rev-vdW-DF2": {"apart": {"Ni(iPr-dad)2*": "C to 1 Al"}, "along_the_path": {"before": {"eV_against_the_top_on_the_structures_mesh": -0.17, "parting_Ni1–C28_Å": 2.34, "bonded": "N to 1 Al (×2)"}, "top": {"eV_against_the_top_on_the_structures_mesh": 0.0, "parting_Ni1–C28_Å": 3.07, "bonded": "N to 1 Al (×2)"}, "after": {"eV_against_the_top_on_the_structures_mesh": 0.0, "parting_Ni1–C28_Å": 3.07, "bonded": "N to 1 Al (×2)"}}, "at_the_top": {"bonds_to_the_slab_Å": {"N38–Al(l)": [1.86], "N43–Al(l)": [1.87]}, "own_bonds_Å": {"C2–C6": 1.53, "C6–C8": 1.53, "Ni1–N12": 1.91, "C6–N12": 1.47, "N12–C13": 1.33, "C13–C15": 1.42, "Ni1–N17": 1.9, "C15–N17": 1.33, "N17–C18": 1.47, "C18–C20": 1.53, "C18–C24": 1.53, "C28–C32": 1.53, "Ni1–H33": 1.78, "C32–H33": 1.18, "C32–C34": 1.52, "C32–N38": 1.45, "N38–C39": 1.42, "C39–C41": 1.35, "C41–N43": 1.41, "N43–C44": 1.47, "C44–H45": 1.15, "C44–C46": 1.54, "C44–C50": 1.52}, "bader_charge_e": -1.43, "bader_charges_e": {"Ni1": 0.62, "C2": 0.02, "C6": 0.35, "C8": 0.01, "N12": -1.07, "C13": 0.5, "C15": 0.49, "N17": -1.08, "C18": 0.36, "C20": 0.03, "C24": 0.03, "C28": 0.01, "C32": 0.39, "C34": 0.0, "N38": -1.41, "C39": 0.29, "C41": 0.29, "N43": -1.39, "C44": 0.37, "C46": 0.01, "C50": 0.0}, "work_function_eV": {"the_layer_alone": 4.48, "with_it": 3.3}, "moment_of_the_cell_μB": 1.47, "wavenumbers_cm-1": "17 32 36 37 48 53 57 61 66 72 81 90 95 104 127 133 138 145 156 180 194 206 211 226 230 237 240 246 252 264 280 282 296 298 330 349 362 383 387 391 401 425 429 439 448 474 500 505 566 583 603 692 727 745 760 819 821 835 836 844 885 890 897 901 901 910 919 922 924 943 952 958 983 1016 1051 1054 1091 1095 1096 1101 1104 1122 1137 1142 1148 1150 1151 1154 1187 1226 1227 1254 1261 1270 1285 1305 1310 1336 1336 1337 1340 1343 1355 1356 1360 1364 1364 1383 1410 1413 1416 1418 1425 1428 1433 1433 1435 1435 1436 1444 1448 1450 1451 1454 1456 1492 1583 2171 2355 2899 2906 2911 2913 2923 2927 2929 2929 2934 2942 2944 2951 2972 2980 2993 2995 2998 2999 3001 3001 3007 3008 3013 3014 3016 3017 3020 3020 3049 3069"}}, "notes": ["Ni(iPr-dad)2* is taken as it lands from the gas, with no full bond from its Ni to the slab. A form with one may be much lower, and may be the one in which it lands on another face.", "On the clean face, the reactants are still whole on both sides of the saddle, so it only changes how they're bound.", "In RPBE the reactant lies above the free molecule at this structure, so barriers and rates from that state mean little there."], "run_times": ["a search for a fragment's layers with the learned potential PET-MAD (146 atoms): 3,855 s on 16 vCPUs (AMD EPYC).", "anneals by molecular dynamics, and relaxations with a learned potential, and not DFT (132 atoms): 59 s on one shared H100.", "relaxations with a learned potential, and not DFT (132 atoms): 1 s on one shared H100.", "rev-vdW-DF2 relaxation of a slab in our DFT code, 5 runs (132 atoms): 71 to 226 s each on 16 vCPUs (AMD EPYC, Intel Xeon).", "rev-vdW-DF2 single point on a slab in our DFT code, with a search for lower electronic states, 3 runs (132 atoms): 63 to 718 s each on 16 vCPUs (AMD EPYC).", "a search for a fragment's poses with the learned potential PET-MAD (185 atoms): 3,830 s on 16 vCPUs (Intel Xeon).", "a search for a step's saddles with the learned potential PET-MAD (185 atoms): 11,358 s on 16 vCPUs (AMD EPYC).", "a run of our DFT code that needed more memory (185 atoms): 8,235 s on 16 vCPUs (AMD EPYC).", "rev-vdW-DF2 search for a saddle and its ends in our DFT code, with the learned potential PET-MAD choosing the steps (185 atoms): 5,132 s on 32 vCPUs (AMD EPYC).", "r²SCAN+rVV10 single point on a slab in our DFT code, with a search for lower electronic states (132 atoms): 333 s on 16 vCPUs (AMD EPYC).", "optB88-vdW single point on a slab in our DFT code, with a search for lower electronic states (132 atoms): 113 s on 16 vCPUs (AMD EPYC).", "RPBE single point on a slab in our DFT code, with a search for lower electronic states (132 atoms): 100 s on 16 vCPUs (AMD EPYC).", "rev-vdW-DF2 single point on a slab in our DFT code, with a search for lower electronic states (185 atoms): 419 s on 32 vCPUs (AMD EPYC).", "r²SCAN+rVV10 single point on a slab in our DFT code, with a search for lower electronic states (185 atoms): 681 s on 32 vCPUs (Intel Xeon).", "optB88-vdW single point on a slab in our DFT code, with a search for lower electronic states (185 atoms): 254 s on 32 vCPUs (AMD EPYC).", "RPBE single point on a slab in our DFT code, with a search for lower electronic states (185 atoms): 233 s on 32 vCPUs (AMD EPYC).", "rev-vdW-DF2 force constants of an adsorbate by finite differences in our DFT code, 9 runs (185 atoms): 2,201 to 6,954 s each on 16 vCPUs (AMD EPYC, Intel Xeon)."]}